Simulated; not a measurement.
{"formula": "La3RhIn", "space_group": "C2/m", "property": "magnetic ground state among collinear orders", "method": {"name": "r²SCAN", "program": "dft", "known_error": "On metals with no moment on V to Ni or in an f shell in our tests, it told rightly whether a magnet has a net moment or is an antiferromagnet in 4 of 7, gave moments to 7 of 18 that have no magnetic order, and made weak magnets' moments several times too large. Its competing phases and elements may have used any of our builds. Put on one zero, their energies agreed within 0.13 meV per atom in nine of ten, but about one magnetic run in fifty ended in another state."}, "notes": ["The moments are spins alone, and a site's is that within a sphere whose radius is about 0.4 of its atom's shortest bond.", "A label such as La1 counts that element's sites, in the structure's order.", "r²SCAN can give a metal moments that are too large, or that the real one lacks, and can choose the wrong order."], "caution": "Some of these results are doubtful; see the notes after them.", "values": {"magnetic_order": "antiferromagnetic", "kind_of_order_is_decided_in_this_method": true, "net_moment_μB_per_formula_unit": 0.0, "site_moments_μB": {"La1": [0.09, -0.09], "La3": [0.03, -0.03]}, "list_of_orders": [{"order": "weak moments", "energy_meV_per_magnetic_atom": 0}, {"order": "the ground state's order (spins opposed in all of the La2–La2 pairs at 8.40 Å)", "energy_meV_per_magnetic_atom": 17.6}, {"order": "parallel spins", "energy_meV_per_magnetic_atom": 20}, {"order": "parallel spins (0.2 μB on La)", "energy_meV_per_magnetic_atom": 29}]}, "structure": {"cell": {"a": 16.056, "b": 4.255, "c": 10.927, "beta": 123.03}, "sites": [["La", "4i", 0.097, 0, 0.4551], ["La", "4i", 0.3337, 0, 0.1902], ["La", "4i", 0.3607, 0, 0.7848], ["Rh", "4i", 0.2695, 0, 0.4161], ["In", "4i", 0.0656, 0, 0.9278]], "relaxed_in": "r²SCAN", "starting_structure": "a calculated one from the Alexandria database"}, "ground_state": {"method": "r²SCAN", "program": "dft", "energy_above_hull_meV_per_atom": 74}, "notes_on_the_results": {"notes": ["By their coarse meshes of k-points, the list's energies can be several meV off.", "Spins are parallel out to 4.26 Å, and opposed in all of the La1–La1 pairs at 4.94 Å and in none at 5.67 Å.", "This is the lowest state found from 13 collinear starts. The list's distances and energies, per magnetic atom, are from rougher runs with fewer k-points, on the structure relaxed from parallel spins. With the two compared states relaxed and with the full k-points, this state lies 4.2 meV per magnetic atom below the state with weak moments. The list leaves out the state without moments, which lies at +49. The atoms that count as magnetic here are 1/3 of the La.", "This order ends lower than in the list, after a relaxation that strains the crystal by up to 1.4%."]}}